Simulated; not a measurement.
{"formula": "Cs6PbF8", "space_group": "R-3", "property": "relaxed structure and formation energy", "method": {"name": "r²SCAN", "program": "dft", "known_error": "On oxides and halides in our tests, it missed measured formation enthalpies by 0.07 eV per atom and volumes by 1% on average. Its competing phases and elements may have used any of our builds. Put on one zero, their energies agreed within 0.13 meV per atom in nine of ten, but about one magnetic run in fifty ended in another state."}, "notes": ["A learned potential took the relaxation's first steps, and DFT finished it. No distortion of lower symmetry was looked for, except any that an order of spins or orbitals brings, so the crystal may be unstable against one.", "The values with spin–orbit coupling rest on a further run, with no atom moved. All the others leave it out. In our tests on four compounds of Pb, formation energies lay 0.12 eV per atom below measured enthalpies on average without the coupling, and 0.03 below with it.", "The hull is built from a list of measured and predicted phases of these elements, in the same method. Most of those were relaxed by a learned potential and then loosely by DFT, which in a few left the potential's cell as it was.", "Without spin–orbit coupling, which lowers free atoms of Tl, Pb, Bi and Po, the cohesive energy is too high.", "A label such as F1 counts that element's sites, in the structure's order.", "The formation energy is relative to bcc Cs, fcc Pb and F₂ molecules.", "Our list of phases has no other structure of this formula, so none was compared.", "Without spin–orbit coupling, the gap in r²SCAN of a halide of Tl or Pb is typically about 10% too narrow.", "With spin–orbit coupling a gap in r²SCAN is usually too narrow, so it needn't be nearer the real one than the gap without."], "values": {"formation_energy_eV_per_atom": -2.771, "energy_above_hull_meV_per_atom": 36, "cohesive_energy_eV_per_atom": 3.7, "band_gap_eV": 5.3, "gap_is_direct": false, "least_direct_gap_eV": 5.37, "density_g_per_cm3": 5.09, "volume_Å3_per_atom": 25.16, "magnetic_order": "none", "formation_energy_with_spin_orbit_eV_per_atom": -2.748, "band_gap_with_spin_orbit_eV": 4.83, "least_direct_gap_with_spin_orbit_eV": 4.85, "dimensions_of_bonding": 3, "is_polar": false, "nearest_neighbours_Å": {"Pb–F": 2.47, "Cs–F": 2.97}, "neighbours": {"Cs": "7 F at 2.97 to 3.29 Å", "Pb": "6 F at 2.47 Å [PbF₆ octahedron]", "F1": "6 Cs (3 at 2.97 and 3 at 3.12 Å)", "F2": "1 Pb at 2.47 Å and 5 Cs at 2.98 to 3.29 Å"}, "shortest_distances_of_other_pairs_Å": {"Cs–Cs": 3.56, "Cs–Pb": 3.77}, "lowest_mixture_of_other_formulas": [{"formula": "CsF", "space_group": "Fm-3m", "share_of_atoms": 0.667, "formation_energy_eV_per_atom": -2.856, "structure_is_from": "the Materials Project"}, {"formula": "CsPbF3", "space_group": "Pnma", "share_of_atoms": 0.333, "formation_energy_eV_per_atom": -2.709, "structure_is_by_analogy": true}], "energy_above_that_mixture_meV_per_atom": 36}, "structure": {"cell": {"a": 8.543, "c": 17.913}, "sites": [["Cs", "18f", 0.0207, 0.4117, 0.9129], ["Pb", "3a", 0, 0, 0], ["F", "6c", 0, 0, 0.3388], ["F", "18f", 0.0102, 0.2422, 0.0789]], "relaxed_in": "r²SCAN", "before_relaxation": {"source": "a calculated one from the Alexandria database", "space_group": "R-3", "cell": {"a": 8.732, "c": 18.069}, "sites": [["Cs", "18f", 0.0224, 0.4095, 0.9134], ["Pb", "3a", 0, 0, 0], ["F", "6c", 0, 0, 0.3346], ["F", "18f", 0.0107, 0.2395, 0.0796]]}}, "notes_on_the_results": {"notes": ["The CsPbF₃ in the mixture lies 12 meV per atom below a measured form, which is in space group Pm-3m (COD 1525673).", "The relaxed crystal is itself among the listed phases, one from Alexandria.", "No moments survive from a start with parallel spins.", "The band gap is indirect, from the zone-boundary point k = (0.5, 0, 0.5) to a point near k = (0, 0, 0.41). The least direct gap lies at a point near k = (0, 0, 0.5). Here k is in the reciprocal axes of the conventional cell."]}, "run_times": {"relaxation_and_ground_state": ["The learned potential PET-MAD, first guess at the structure, which DFT may not use (15 atoms): 13 s on 4 vCPUs (Intel Xeon).", "r²SCAN single point, 3 runs (15 atoms): from 4 s (3×3×3 k-mesh) to 19 s (3×3×3 k-mesh, spin-polarised) on 4 vCPUs, summing to 32 s.", "r²SCAN relaxation (15 atoms, 3×3×3 k-mesh, 4 steps): 25 s on 4 vCPUs (Intel Xeon).", "r²SCAN single point with band energies (15 atoms, 3×3×3 k-mesh, bands at 48 k-points): 6 s on 16 vCPUs (AMD EPYC).", "r²SCAN single point with band energies (15 atoms, 3×3×3 k-mesh, bands at 30 k-points): 27 s on 4 vCPUs (Intel Xeon).", "r²SCAN+SOC single point with band energies, 2 runs (15 atoms, 3×3×3 k-mesh): 8 s (bands at 12 k-points) and 12 s (with a search for the band edges over many further k-points) on 16 vCPUs.", "Together these used 13 vCPU-minutes."]}}